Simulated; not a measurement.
{"formula": "Ti3RuPd2", "space_group": "P4/mmm", "property": "Mössbauer parameters", "of": {"nucleus": "99Ru"}, "method": {"name": "r²SCAN", "program": "dft", "known_error": "In our tests its isomer shifts missed 11 measured ones by 0.06 mm/s on average, of a range of 1.9."}, "notes": ["The parameters are for atoms at rest. Velocities are for the γ ray of 89.4 keV. The coupling is eQVzz, for the excited level's tabulated quadrupole moment Q of +231 mb (Stone, IAEA, INDC(NDS)-0833, 2021).", "The hyperfine field rests on the calculated magnetic order, leaves out its orbital and dipolar parts, which can be as large, and isn't given as a value. In our tests on two oxides, with parallel spins, it was 0.9 and 2.9 times the measured one.", "The isomer shift is against Ru metal, from the density at the nucleus by a straight line that is fitted to the measured shifts of 11 sites. Four of those are complex ions, which we calculated in salts of our own choice. We haven't compared this nucleus's calculated couplings with measured ones.", "The gradients are those of the magnetic state, whose order, uneven filling of the orbitals or slight distortion can give a site a gradient or an asymmetry that the structure's symmetry forbids.", "The remaining notes are on the crystal's structure and ground state.", "r²SCAN can give a metal moments that are too large, or that the real one lacks, and can choose the wrong order."], "values": {"sites": {"Ru": {"isomer_shift_mm_per_s": 0.11, "quadrupole_coupling_mm_per_s": 0.18, "Vzz_1e21_V_per_m2": 2.28, "asymmetry": 0, "Vzz_axis": "along c", "contact_hyperfine_field_T": null}}}, "structure": {"cell": {"a": 3.02, "c": 10.085}, "sites": [["Ti", "1a", 0, 0, 0], ["Ti", "2g", 0, 0, 0.3473], ["Ru", "1d", 0.5, 0.5, 0.5], ["Pd", "2h", 0.5, 0.5, 0.1844]], "relaxed_in": "r²SCAN", "starting_structure": "a calculated one from the Alexandria database"}, "ground_state": {"method": "r²SCAN", "program": "dft", "energy_above_hull_meV_per_atom": 38, "magnetic_order": "antiferromagnetic"}, "notes_on_the_results": {"notes": ["At Ru the calculation gives a contact hyperfine field of zero.", "By Löwdin's projections, Ru's d orbitals hold 7.42 electrons, and dxy + dx²−y² − (dxz + dyz)/2 − dz² is −0.05, with z along the axis of Vzz. These counts move charge from anions to cations, so they compare only between sites with like neighbours, and to about 0.03 electron. A positive imbalance makes Vzz more positive, but uneven p orbitals, which aren't counted, often outweigh it."]}, "run_times": {"this_property": ["r²SCAN single point with electric field gradients, 2 runs (12 atoms, spin-polarised): 21 s (512 k-points) and 38 s (1,024 k-points) on 16 vCPUs (AMD EPYC).", "r²SCAN single point (12 atoms, 512 k-points, spin-polarised): 23 s on 16 vCPUs (AMD EPYC).", "Together these used 22 vCPU-minutes."]}}